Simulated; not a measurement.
{"subject": "A step of wet etching: the Ge–O bond of GeH₂(GeH₃)–OH, attacked in water by HCl, with 3 further water molecules", "context": "The cluster is a free molecule that stands for one site of germanium, with no lattice to hold it. The etchant is met in hydrochloric acid and the SC-2 clean. Clusters and etchants are crossed systematically, so this needn't be a workable etch, and one step's rate isn't a film's etch rate.", "cluster_smiles": "[GeH3][GeH2:1][OH:2]", "etchant_smiles": "[ClH:3]", "numbered_atoms": "1 is the centre, 2 leaves it, and 3 or an atom like it attacks. Protons on N, O, S and halogens are free to move, so the names are of the starting forms.", "total_charge": 0, "method": {"search": "A learned potential (OrbMol-v2), with a correction for the solvent that we fitted to DFT, searched at random for the complexes, intermediates and saddles, with protons passing directly or by way of the other molecules. It kept only paths on which the named etchant breaks the named bond, though a water may bind the centre too, and which leave the cluster's other bonds whole. So an attack by another of the molecules, on another bond or on a capping group may be faster. Most of that search ran on a quicker network that we taught to copy the potential, which then refined the lowest. All structures are closed shells, so no path by way of radicals, or of the solid's own electrons and holes, was searched.", "structures_and_vibrations": "B3LYP-D4 in PySCF, in a C-PCM continuum of water with SMD's radii (but at least 2 Å for metals), then converged the lowest candidates, followed each saddle downhill to both its ends by relaxations in short steps, and gave the vibrations, by differences of its forces. Its basis is def2-SVP on H to F, and def2-TZVP on heavier atoms without the main groups' f functions, with diffuse functions on N, chalcogens and halogens. Every structure, vibration and energy here is from DFT or beyond. ", "energies": "Final energies are single points by PySCF, in the def2-TZVPD basis with density fitting, in SMD's continuum of water at 25 °C, with SMD18's radii for Br and I and at least 2 Å for each metal. Elements past Kr have def2's scalar-relativistic core potentials, and there is no other relativity, no spin–orbit coupling and no counterpoise correction. The second continuum is C-PCM, with 1.2 times the van der Waals radii (1.32 Å for H, and at least 2.4 Å for metals) and no surface tensions. The values in a vacuum are on the same structures. There most ions with two or more negative charges don't bind their last electrons, which only the basis holds in. CCSD(T) is a composite estimate of its basis limit in a vacuum, with ωB97M-V's solvation energy added: Hartree–Fock in quadruple zeta, MP2's correlation extrapolated from triple and quadruple zeta (both by PySCF), and Psi4's DLPNO-CCSD(T) less its local MP2 in triple zeta, with its normal cut-offs, but for a tight one on pairs and looser ones on triples. The bases are jun-cc-pV(n+d)Z for H, B to F and Al to Cl, cc-pwCVnZ for the d block, and aug-cc-pwCVnZ less its highest diffuse shell for the heavier p block, with core potentials from Cu on. The d block's outer cores and the heavier p block's d shells are correlated, and other cores are frozen. On 14 small reactions of ours, the local approximation was 0.014 eV (0.6% of their mean size) from canonical CCSD(T) on average, and at most 0.04 eV (3%), and bound every complex a little too weakly.", "charges_and_bond_orders": "Charges, Wiberg's bond orders (both in intrinsic atomic orbitals) and frontier levels are ωB97M-V's in SMD. Atoms are numbered by their lines in that point's own structure, and angles are in degrees.", "free_energies": "A free energy adds to each method's energy the zero-point and thermal terms of a rigid rotor and harmonic oscillator, with Grimme's free-rotor entropy for soft modes, at 1 mol/L. Each state is the lowest arrangement that was found for it, with no symmetry number or entropy of conformers, so values are for one bond. Changes of conformer and of hydrogen bonds, the moves of protons away from an intermediate's centre or within the reactants' and products' complexes, and a metal's uptake of water are all taken to be fast.", "barriers_and_rates": "The barrier is the largest rise in free energy along the path, from the separate reactants, their complex, or any intermediate that is reached before that rise's top. B3LYP-D4, with estimated thermal terms, judges which minima off the path are so reached. But where such a minimum seemed deep enough to raise the barrier, and its way in lay within about 30 kJ/mol of that top, ωB97M-V at 25 °C settles it for all methods. Every method's barrier is along the path that is lowest by ωB97M-V, which needn't be its own lowest. Rates are Eyring's, with no tunnelling or recrossing. The continuum is that of pure water at 25 °C at every temperature, which is a rough stand-in for a hot or concentrated bath, and its own entropy is counted in the energy. Bringing molecules together costs a gas's entropy here, so a barrier from the separate reactants probably grows too fast with temperature, by roughly 15 kJ/mol in 100 K, and these rates give no reliable activation energy."}, "known_errors": "These calculations missed their check against measurements, in every method. On 31 measured rates of molecules in water, ωB97M-V's barriers are 13 kJ/mol (17%) off on average, which is over a hundredfold in rate. It orders 49 of 53 clearly different pairs of molecules' rates rightly, but its differences are about as far off as the measured ones are large. Against 19 etch rates of Si, Ge and their compounds, each taken as one site's barrier, it's 27 kJ/mol (30%) off, and orders only 16 of 21 clear pairs rightly, so it doesn't predict selectivities. Its 22 activation energies are 30 kJ/mol (51%) too low on average. No molecule tested an oxidation, fluoride's attack on Si, or any bond of Si or Ge but Si–O, and nothing tested HfO₂, ZrO₂, a low-k film or any III–V compound but AlN. In our own tests, three new searches in place of the one, with an earlier and less thorough way of following them up, moved 102 barriers by 4 kJ/mol (6%) on average, 13 of them by over 10, and by at most 26. Converging and vibrating the structures again in a triple-zeta basis on every atom moved 21 smaller cases' barriers by 1.2 kJ/mol (1.4%) on average, and by at most 4. The forces leave out the grid's response. Adding it, on a finer grid, moved 34 structures' free energies by 0.3 kJ/mol on average (0.4% of a typical barrier), and by at most 3.", "separate_reactants": {"about": "The zero of every level is the cluster alone at 1 mol/L, and the etchant together with its waters at 1 mol/L, each in the continuum. That leaves out the coming together of Cl⁻ and H₃O⁺ from a dilute bath, whose free energy is +22 kJ/mol by ωB97M-V at 1 mol/L, from three waters round each.", "cluster": {"centre": "Ge2", "centre's_charge": 0.71, "centre's_neighbours": [{"atoms": "Ge2–O1", "group": "OH, which leaves", "length_ang": 1.837, "bond_order": 0.73, "charge": -0.9, "hydrogen_bonds_accepted": 0}, {"atoms": "Ge2–Ge3", "group": "GeH₃", "length_ang": 2.438, "bond_order": 0.96, "charge": 0.25, "angle_from_the_leaving_atom": 110}, {"atoms": "Ge2–H5", "group": "H", "length_ang": 1.545, "bond_order": 0.93, "charge": -0.11, "angle_from_the_leaving_atom": 107}, {"atoms": "Ge2–H6", "group": "H", "length_ang": 1.539, "bond_order": 0.95, "charge": -0.1, "angle_from_the_leaving_atom": 102}], "highest_filled_eV": -9.608, "lowest_empty_eV": 1.107}, "etchant_with_its_waters": {"molecules": "Cl⁻ + H₃O⁺ + 2 H₂O", "highest_filled_eV": -9.665}}, "mechanism": "associative: the centre takes a new group, and the bond breaks afterwards", "lowest_path_found": [{"point": "the reactants' complex", "molecules": "Ge₂H₇O⁺ + Cl⁻ + 3 H₂O", "free_energy_at_25_C_kJ_per_mol": {"ωB97M-V": 9.1, "PBE0-D3(BJ)": 7.9, "r²SCAN-D4": 12.4, "LC-ωPBE-D3(BJ)": 9.7, "ωB97M-V in C-PCM": 11.7}, "energy_without_thermal_terms_by_ωB97M-V_kJ_per_mol": -43.3, "centre": "Ge2", "centre's_charge": 0.69, "centre's_neighbours": [{"atoms": "Ge2–O3", "group": "OH₂, which leaves", "length_ang": 1.908, "bond_order": 0.59, "charge": -0.7, "hydrogen_bonds_accepted": 0}, {"atoms": "Ge2–Ge1", "group": "GeH₃", "length_ang": 2.436, "bond_order": 0.97, "charge": 0.29, "angle_from_the_leaving_atom": 107}, {"atoms": "Ge2–H11", "group": "H", "length_ang": 1.535, "bond_order": 0.96, "charge": -0.07, "angle_from_the_leaving_atom": 100}, {"atoms": "Ge2–H12", "group": "H", "length_ang": 1.534, "bond_order": 0.96, "charge": -0.07, "angle_from_the_leaving_atom": 100}]}, {"point": "saddle 1", "what": "Between the two ends of its descents, Ge2–Cl4 forms, H18 moves from O6 to O3 and H20 moves from O7 to O6.", "unstable_mode_per_cm": "541i", "that_mode_mostly_changes": ["O6–H20", "O7–H20"], "free_energy_at_25_C_kJ_per_mol": {"ωB97M-V": 23.8, "PBE0-D3(BJ)": 24.7, "r²SCAN-D4": 24.2, "LC-ωPBE-D3(BJ)": 23.4, "ωB97M-V in C-PCM": 25.0}, "energy_without_thermal_terms_by_ωB97M-V_kJ_per_mol": -24.9, "centre": "Ge2", "centre's_charge": 0.64, "centre's_neighbours": [{"atoms": "Ge2–O3", "group": "OH, which leaves", "length_ang": 1.892, "bond_order": 0.62, "charge": -0.84, "hydrogen_bonds_accepted": 1}, {"atoms": "Ge2–Ge1", "group": "GeH₃", "length_ang": 2.431, "bond_order": 0.97, "charge": 0.26, "angle_from_the_leaving_atom": 104}, {"atoms": "Ge2–Cl4", "group": "Cl", "length_ang": 3.132, "bond_order": 0.13, "charge": -0.79, "hydrogen_bonds_accepted": 1, "angle_from_the_leaving_atom": 169}, {"atoms": "Ge2–H11", "group": "H", "length_ang": 1.529, "bond_order": 0.95, "charge": -0.09, "angle_from_the_leaving_atom": 96}, {"atoms": "Ge2–H12", "group": "H", "length_ang": 1.539, "bond_order": 0.94, "charge": -0.09, "angle_from_the_leaving_atom": 104}], "other_changing_bonds": [{"atoms": "O3–H18", "length_ang": 1.561, "bond_order": 0.18}, {"atoms": "O6–H18", "length_ang": 1.024, "bond_order": 0.66}, {"atoms": "O6–H20", "length_ang": 1.234, "bond_order": 0.4}, {"atoms": "O7–H20", "length_ang": 1.186, "bond_order": 0.44}]}, {"point": "intermediate 1", "what": "an adduct", "molecules": "Ge₂H₇OCl + 3 H₂O", "free_energy_at_25_C_kJ_per_mol": {"ωB97M-V": -8.2, "PBE0-D3(BJ)": -2.1, "r²SCAN-D4": 2.6, "LC-ωPBE-D3(BJ)": -3.9, "ωB97M-V in C-PCM": -11.1}, "energy_without_thermal_terms_by_ωB97M-V_kJ_per_mol": -58.5, "centre": "Ge2", "centre's_charge": 0.52, "centre's_neighbours": [{"atoms": "Ge2–O3", "group": "OH₂, which leaves", "length_ang": 2.353, "bond_order": 0.22, "charge": -0.74, "hydrogen_bonds_accepted": 0}, {"atoms": "Ge2–Ge1", "group": "GeH₃", "length_ang": 2.432, "bond_order": 0.98, "charge": 0.29, "angle_from_the_leaving_atom": 90}, {"atoms": "Ge2–Cl4", "group": "Cl", "length_ang": 2.406, "bond_order": 0.57, "charge": -0.53, "hydrogen_bonds_accepted": 1, "angle_from_the_leaving_atom": 174}, {"atoms": "Ge2–H11", "group": "H", "length_ang": 1.531, "bond_order": 0.95, "charge": -0.07, "angle_from_the_leaving_atom": 84}, {"atoms": "Ge2–H12", "group": "H", "length_ang": 1.529, "bond_order": 0.94, "charge": -0.08, "angle_from_the_leaving_atom": 81}]}, {"point": "held point 1", "what": "No lower saddle was found for this part, in which Ge2–O3 breaks. In its place this is the structure relaxed with Ge2–O3 held apart, from which DFT falls to the bonded side when it's let go.", "force_left_on_that_bond_eV_per_ang": 0.07, "free_energy_at_25_C_kJ_per_mol": {"ωB97M-V": -8.0, "PBE0-D3(BJ)": -2.4, "r²SCAN-D4": 5.3, "LC-ωPBE-D3(BJ)": -7.1, "ωB97M-V in C-PCM": -4.8}, "energy_without_thermal_terms_by_ωB97M-V_kJ_per_mol": -46.9, "note": "By ωB97M-V, with the thermal terms, it lies under a neighbouring minimum, and so is no barrier from that side.", "centre": "Ge2", "centre's_charge": 0.49, "centre's_neighbours": [{"atoms": "Ge2–O3", "group": "OH₂, which leaves", "length_ang": 3.458, "bond_order": 0, "charge": -0.84, "hydrogen_bonds_accepted": 0}, {"atoms": "Ge2–Ge1", "group": "GeH₃", "length_ang": 2.436, "bond_order": 0.97, "charge": 0.29, "angle_from_the_leaving_atom": 83}, {"atoms": "Ge2–Cl4", "group": "Cl", "length_ang": 2.262, "bond_order": 0.78, "charge": -0.41, "hydrogen_bonds_accepted": 1, "angle_from_the_leaving_atom": 172}, {"atoms": "Ge2–H11", "group": "H", "length_ang": 1.534, "bond_order": 0.95, "charge": -0.07, "angle_from_the_leaving_atom": 71}, {"atoms": "Ge2–H12", "group": "H", "length_ang": 1.537, "bond_order": 0.95, "charge": -0.07, "angle_from_the_leaving_atom": 77}]}, {"point": "the products' complex", "molecules": "Ge₂H₅Cl + 4 H₂O", "free_energy_at_25_C_kJ_per_mol": {"ωB97M-V": -7.3, "PBE0-D3(BJ)": -2.0, "r²SCAN-D4": 3.7, "LC-ωPBE-D3(BJ)": -3.3, "ωB97M-V in C-PCM": -10.8}, "energy_without_thermal_terms_by_ωB97M-V_kJ_per_mol": -58.6, "centre": "Ge2", "centre's_charge": 0.5, "centre's_neighbours": [{"atoms": "Ge2–O3", "group": "OH₂, which leaves", "length_ang": 2.644, "bond_order": 0.12, "charge": -0.73, "hydrogen_bonds_accepted": 1}, {"atoms": "Ge2–Ge1", "group": "GeH₃", "length_ang": 2.434, "bond_order": 0.97, "charge": 0.29}, {"atoms": "Ge2–Cl4", "group": "Cl", "length_ang": 2.301, "bond_order": 0.7, "charge": -0.48, "hydrogen_bonds_accepted": 0}, {"atoms": "Ge2–H11", "group": "H", "length_ang": 1.533, "bond_order": 0.94, "charge": -0.08}, {"atoms": "Ge2–H12", "group": "H", "length_ang": 1.534, "bond_order": 0.94, "charge": -0.08}]}], "barrier": {"at_25_C_kJ_per_mol": {"ωB97M-V": 23.8, "PBE0-D3(BJ)": 24.7, "r²SCAN-D4": 24.2, "LC-ωPBE-D3(BJ)": 23.4, "ωB97M-V in C-PCM": 25.0}, "range_over_the_methods_kJ_per_mol": 1.6, "that_range_as_percent_of_ωB97M-V's_barrier": 7, "by_ωB97M-V_it_runs": "from the separate reactants to saddle 1", "its_parts_by_ωB97M-V_kJ_per_mol": {"energy_in_a_vacuum": -24.4, "the_continuum": -0.5, "zero_point_energy": -0.7, "thermal_enthalpy": 1.4, "minus_T_times_entropy": 48.0}, "the_same_rise_by_the_structures'_B3LYP-D4_kJ_per_mol": 25.4}, "rates": [{"celsius": 25, "barrier_by_ωB97M-V_kJ_per_mol": 23.8, "log10_of_the_rate_per_second_with_1_mol_per_L_of_etchant_with_its_parts_together": {"ωB97M-V": 8.6, "PBE0-D3(BJ)": 8.5, "r²SCAN-D4": 8.6, "LC-ωPBE-D3(BJ)": 8.7, "ωB97M-V in C-PCM": 8.4}}, {"celsius": 80, "barrier_by_ωB97M-V_kJ_per_mol": 33.3, "log10_of_the_rate_per_second_with_1_mol_per_L_of_etchant_with_its_parts_together": {"ωB97M-V": 7.9, "PBE0-D3(BJ)": 7.8, "r²SCAN-D4": 7.9, "LC-ωPBE-D3(BJ)": 8.0, "ωB97M-V in C-PCM": 7.8}}], "other_minima": [{"point": "intermediate 2", "what": "an adduct", "molecules": "Ge₂H₉O₂⁺ + Cl⁻ + 2 H₂O", "free_energy_at_25_C_kJ_per_mol": {"ωB97M-V": 9.7, "PBE0-D3(BJ)": 18.3, "r²SCAN-D4": 19.7, "LC-ωPBE-D3(BJ)": 15.2, "ωB97M-V in C-PCM": 5.4}, "energy_without_thermal_terms_by_ωB97M-V_kJ_per_mol": -48.3, "centre": "Ge2", "centre's_charge": 0.65, "centre's_neighbours": [{"atoms": "Ge2–O3", "group": "OH₂, which leaves", "length_ang": 2.166, "bond_order": 0.34, "charge": -0.71, "hydrogen_bonds_accepted": 0}, {"atoms": "Ge2–Ge1", "group": "GeH₃", "length_ang": 2.435, "bond_order": 0.98, "charge": 0.29, "angle_from_the_leaving_atom": 94}, {"atoms": "Ge2–O5", "group": "OH₂", "length_ang": 2.171, "bond_order": 0.33, "charge": -0.71, "hydrogen_bonds_accepted": 0, "angle_from_the_leaving_atom": 172}, {"atoms": "Ge2–H11", "group": "H", "length_ang": 1.526, "bond_order": 0.95, "charge": -0.08, "angle_from_the_leaving_atom": 87}, {"atoms": "Ge2–H12", "group": "H", "length_ang": 1.531, "bond_order": 0.95, "charge": -0.08, "angle_from_the_leaving_atom": 90}]}], "net_reaction": {"about": "That bond's reaction with the neutral reagent, between separate molecules in the continuum with no explicit water, each at 1 mol/L but for water, which is pure. Against eight measured equilibria, ωB97M-V's net reactions are 28 kJ/mol (109%) too favourable for the four in which HF replaces a borate's OH, and 6 (47%) off on average for the rest.", "smiles": "Cl + [OH][GeH2][GeH3] >> O + [Cl][GeH2][GeH3]", "free_energy_at_25_C_kJ_per_mol": {"ωB97M-V": -53.3, "PBE0-D3(BJ)": -57.2, "r²SCAN-D4": -51.5, "LC-ωPBE-D3(BJ)": -51.6, "CCSD(T)": -54.1, "ωB97M-V in C-PCM": -47.5}, "energy_without_thermal_terms_by_ωB97M-V_kJ_per_mol": -68.5}, "other_saddles_or_held_points": {"about": "These are the structures' own B3LYP-D4 energies, with no thermal terms, above the reactants' complex. None is on the paths above.", "list": [{"between": ["the reactants' complex", "intermediate 2"], "is_a_saddle": false, "energy_kJ_per_mol": 28.1, "changing_bonds_ang": ["Ge–O 3.46"]}, {"between": ["intermediate 2", "intermediate 1"], "is_a_saddle": true, "energy_kJ_per_mol": 34.6, "changing_bonds_ang": ["Ge–Cl 3.26"]}, {"between": ["the reactants' complex", "the products' complex"], "is_a_saddle": true, "energy_kJ_per_mol": 42.6, "changing_bonds_ang": ["Ge–O 1.95", "Ge–Cl 2.92", "O–H 1.32", "O–H 1.14"]}]}, "starts_in_the_search": 10451, "series": ["Ge–OH, with H or GeH₃ on the centre, in which what changes is the number of GeH₃ groups on the centre", "GeH₂(GeH₃)–OH with each etchant"], "structures_ang": {"the separate cluster": ["O 1.021 1.671 0.957", "Ge -0.526 0.808 0.470", "Ge 0.019 -1.160 -0.861", "H 1.632 1.067 1.407", "H -1.287 0.465 1.771", "H -1.271 1.908 -0.305", "H 0.928 -2.103 -0.048", "H -1.270 -1.915 -1.242", "H 0.755 -0.741 -2.148"], "the reactants' complex": ["Ge 0.506 0.738 2.222", "Ge -0.358 -1.483 1.721", "O -0.764 -1.516 -0.143", "Cl -0.960 2.681 -1.991", "O -2.452 0.269 -0.826", "O 1.255 -1.253 -1.664", "O 1.792 1.370 -1.447", "H -0.430 1.783 1.597", "H 1.923 0.878 1.640", "H 0.551 0.910 3.750", "H -1.731 -1.833 2.310", "H 0.629 -2.655 1.808", "H -1.449 -0.803 -0.440", "H 0.921 1.820 -1.596", "H -3.055 -0.044 -1.519", "H -1.984 1.056 -1.218", "H 2.019 -1.755 -1.338", "H 0.064 -1.431 -0.759", "H 2.013 1.559 -0.522", "H 1.512 -0.291 -1.588"], "saddle 1": ["Ge 0.799 -0.874 -1.771", "Ge -1.348 0.036 -1.084", "O -1.111 1.910 -1.172", "Cl -1.636 -2.999 -0.363", "O -0.344 -1.645 2.114", "O 0.228 2.431 0.969", "O 1.246 0.371 1.724", "H 1.543 -1.539 -0.600", "H 0.616 -1.899 -2.906", "H 1.675 0.286 -2.302", "H -1.763 -0.015 0.387", "H -2.519 -0.235 -2.046", "H -0.683 2.189 -1.996", "H -0.736 -2.095 1.319", "H 0.598 -0.409 1.833", "H 0.127 -2.343 2.596", "H 0.931 3.082 0.808", "H -0.269 2.298 0.084", "H 1.909 0.085 1.073", "H 0.735 1.367 1.333"], "intermediate 1": ["Ge -0.152 -1.378 -1.531", "Ge -0.540 -1.420 0.869", "O 1.782 -1.435 1.251", "Cl -2.938 -1.316 0.703", "O 2.438 1.057 0.523", "O 0.254 2.169 -0.685", "O -2.295 1.852 0.335", "H 1.322 -1.075 -1.852", "H -0.529 -2.760 -2.100", "H -1.058 -0.310 -2.167", "H -0.511 -2.752 1.624", "H -0.435 -0.159 1.728", "H 2.255 -2.056 0.674", "H -2.590 0.922 0.413", "H 2.656 1.622 1.280", "H 2.096 -0.525 0.982", "H 0.220 1.829 -1.592", "H 1.624 1.459 0.124", "H -0.652 2.011 -0.325", "H -2.946 2.266 -0.253"], "held point 1": ["Ge -1.743 0.383 -1.235", "Ge -0.127 -1.436 -1.132", "O -1.708 -2.072 1.877", "Cl 1.161 -1.163 -2.971", "O 2.641 1.226 -1.147", "O 0.885 1.894 0.877", "O 0.112 -0.117 2.572", "H -2.818 0.025 -2.277", "H -1.002 1.659 -1.670", "H -2.390 0.590 0.143", "H 0.912 -1.389 -0.004", "H -0.684 -2.856 -1.325", "H -1.170 -2.868 1.750", "H 2.287 0.573 -1.778", "H 1.478 1.641 0.129", "H 2.852 2.001 -1.692", "H 0.369 0.598 1.937", "H 0.127 2.328 0.457", "H -0.127 0.346 3.389", "H -1.055 -1.366 2.100"], "the products' complex": ["Ge 0.139 -2.107 0.135", "Ge 1.771 -1.061 1.607", "O 0.811 1.150 0.522", "Cl 2.788 -2.885 2.572", "O -1.841 1.593 0.875", "O -2.234 1.080 -1.792", "O 0.479 0.814 -2.189", "H 0.720 -2.182 -1.289", "H -0.141 -3.533 0.645", "H -1.168 -1.298 0.118", "H 3.004 -0.400 0.980", "H 1.264 -0.354 2.870", "H 1.315 1.913 0.844", "H -2.083 1.417 -0.069", "H -2.253 0.875 1.379", "H 0.705 0.932 -1.234", "H -0.139 1.335 0.750", "H -2.554 1.835 -2.309", "H -1.278 0.986 -2.035", "H 0.694 -0.112 -2.379"], "intermediate 2": ["Ge 1.652 0.604 -0.673", "Ge -0.774 0.792 -0.764", "O -0.860 2.292 0.797", "Cl 0.411 -1.925 1.950", "O -0.972 -0.782 -2.246", "O -0.114 0.972 2.945", "O -0.345 -2.949 -0.888", "H 2.165 0.987 0.724", "H 2.234 1.590 -1.708", "H 2.089 -0.822 -1.040", "H -1.722 -0.033 0.101", "H -1.418 1.781 -1.739", "H -0.085 -2.626 0.014", "H -0.261 3.044 0.659", "H -0.390 -0.674 -3.016", "H -0.575 1.856 1.661", "H -0.812 0.907 3.615", "H 0.039 0.040 2.640", "H 0.442 -3.406 -1.225", "H -0.705 -1.649 -1.807"]}, "run_times": ["search by a learned potential (OrbMol-v2) plus a model of solvation, 2 runs (11 to 20 atoms): 124 to 1,293 s each on 16 vCPUs (AMD EPYC).", "convergence of saddles, with the descents to their ends, by B3LYP-D4 in C-PCM water, in PySCF, 5 runs (20 atoms): 344 to 2,107 s each on 8 vCPUs (AMD EPYC, Intel Xeon).", "relaxation of the lowest candidates by B3LYP-D4 in C-PCM water, in PySCF, 4 runs (20 atoms): 293 to 358 s each on 8 vCPUs (AMD EPYC, Intel Xeon).", "vibrations by B3LYP-D4 in C-PCM water, in PySCF, 6 runs (20 atoms): 349 to 481 s each on 16 vCPUs (AMD EPYC, Intel Xeon).", "def2-TZVPD single points in PySCF, in four functionals in SMD water, and in ωB97M-V also in C-PCM and a vacuum, 16 runs (2 to 20 atoms): 9 to 464 s each on 4 vCPUs (AMD EPYC).", "search by a learned potential (OrbMol-v2) plus a model of solvation, 4 runs (2 to 9 atoms): 9 to 26 s each on 4 vCPUs (AMD EPYC).", "relaxation of the lowest candidates by B3LYP-D4 in C-PCM water, in PySCF, 5 runs (2 to 11 atoms): 16 to 324 s each on 4 vCPUs (AMD EPYC).", "vibrations by B3LYP-D4 in C-PCM water, in PySCF, 5 runs (2 to 11 atoms): 7 to 170 s each on 4 vCPUs (AMD EPYC)."]}